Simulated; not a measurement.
{"material": "amorphous Si₁₆Sb₁₀Te₅₇Se₁₇", "family": "selector and phase-change alloys", "design": {"base": "Te", "second": "Se", "second_percent": 17, "third": "Si", "third_percent": 16, "fourth": "Sb", "fourth_percent": 10}, "nominal_atomic_percent": {"Sb": 10.0, "Se": 17.0, "Si": 16.0, "Te": 57.0}, "method": "One cell of this glass, which learned potentials quenched from the melt and DFT then relaxed. One cell's values scatter about the glass's. The melts were cooled under a load, which was chosen to bring six trial glasses near their measured densities. So fast a quench leaves more disorder than a real glass has, and the composition may really crystallise or unmix. The cells were relaxed in r²SCAN+rVV10 at one k-point, without spin, first by VASP and then more tightly by our DFT code, which moved this cell's atoms by up to 0.87 Å. The density, the neighbours, the spectrum and HSE06's levels are our DFT code's, of the cells as it left them. The moduli, the formation energy and any dielectric constant are VASP's, of the cells as VASP had left them. A cell counts as relaxed if no force is over 0.15 eV/Å. A learned potential proposes how the ions follow a strain or a field, and directions in which it slides are pinned. That can leave one cell's modulus a fifth too high. The moduli are Voigt's averages, an upper bound. Neighbours are counted within 0.4 Å of the sum of their covalent radii but not across four-membered rings, and their means are over the atoms. The mean bond length averages each kind of bond's median. The formation energy is from the elements' crystals and molecules, whose runs had their own cutoff and k-meshes, with no correction. The electrons' responses are plain r²SCAN's. The spectrum is our DFT code's, of independent electrons on a 2×2×2 mesh, with the empty bands raised by HSE06's shift. Tauc's line is fitted where α is 100,000 to 400,000 per cm. The index is at 1550 nm, from that spectrum alone. The index leaves out the defects' absorption, below the Tauc gap or under 0.25 eV in r²SCAN. From that cut up to the foot of the range of Tauc's fit, or to 0.2 eV above the cut if that is higher, ε₂ is capped by a curve of Tauc's form, (1 − cut/E)², which is scaled to meet the spectrum there, so that ε₂ falls to zero with no step. That shape is a choice. The cut, and the share of ε₂ that the cap keeps, are the whole glass's. A nearly gapless cell's index can be a fifth from the others'. In plain r²SCAN this cell's gap is 0.70 eV at Γ, but 0.57 eV on the spectrum's mesh, so a gap at Γ overstates its band gap.", "check_against_measurements": {"summary": "Against measurements on chalcogenide films and glasses, this method's mean error, and its root-mean-square error in a change, were: density 3% low and 4% (32 cases, and 1 with no value); Young's modulus 14% low and 20% (32 cases); index 7% high and 11% (18 cases); dielectric constant κ 4% high and 24% (8 cases, and 2 with no value); Tauc gap 22% low and 29% (27 cases). Over amorphous materials of all sorts, they were 1% high and 2% for 50 bond lengths, and 1% high and 13% for 53 coordination numbers. Between like materials the Tauc gap did no better than predicting no change. There were too few cases to judge dielectric constant κ. No formation energy or thermal conductivity was compared. The check didn't have the cap on the spectrum, or our DFT code's relaxation, spectra and levels, so the errors with those are untested.", "properties": {"density": {"bar": "met", "least_change_taken_as_resolved": "10%"}, "Young's modulus": {"bar": "missed, with an error in a change of 20%, against a bar of 13% and 44% for predicting no change", "least_change_taken_as_resolved": "22%"}, "refractive index": {"bar": "missed, with an error in a change of 11%, against a bar of 3.5% and 22% for predicting no change", "least_change_taken_as_resolved": "13%"}, "mean bond length": {"bar": "missed, with an error in a change of 2.7% among films, against a bar of 2% and 22% for predicting no change", "least_change_taken_as_resolved": "4%"}, "mean coordination number": {"bar": "missed, with an error in a change of 13% (15% among films), against a bar of 10% and 69% for predicting no change", "least_change_taken_as_resolved": "17%"}}, "failed": {"Tauc gap, between like materials": "an error in a change of 29%, against a bar of 9% and 24% for predicting no change"}}, "atoms_in_the_cell": {"Sb": 10, "Se": 17, "Si": 16, "Te": 57}, "density_g_per_cm3": 4.799, "youngs_modulus_gpa": null, "mean_coordination": 2.5, "mean_bond_length_angstrom": 2.616, "formation_energy_ev_per_atom": -0.05, "refractive_index": 3.366, "tauc_gap_ev": 0.895, "bulk_modulus_gpa": null, "shear_modulus_gpa": null, "hse06_gap_between_levels_at_gamma_ev": 1.04, "failures": ["It gave no response to a field. As VASP had left it, its gap in r²SCAN is under 0.25 eV, which is too narrow for a finite field."], "structure_from_the_learned_potential": {"cubic_cell_side_angstrom": 15.069, "positions_angstrom": {"Sb": [[12.201, 12.07, 6.931], [13.181, 10.669, 3.449], [2.201, 6.606, 0.55], [1.722, 11.545, 4.535], [6.109, 3.741, 12.772], [4.799, 9.985, 2.52], [4.8, 0.018, 9.04], [3.529, 1.993, 0.487], [2.207, 7.526, 6.555], [10.29, 5.32, 1.044]], "Se": [[10.989, 2.927, 0.146], [6.27, 12.569, 14.804], [10.58, 13.937, 8.114], [10.19, 8.676, 1.842], [12.403, 4.308, 12.176], [14.894, 3.098, 0.758], [13.902, 8.3, 2.649], [8.504, 9.634, 13.908], [0.118, 1.649, 12.65], [10.58, 2.151, 6.696], [11.849, 7.935, 6.854], [12.571, 6.233, 0.167], [9.098, 13.201, 12.778], [13.158, 14.853, 14.853], [5.923, 7.561, 2.017], [5.387, 7.653, 13.295], [12.376, 14.847, 10.99]], "Si": [[13.683, 13.107, 10.228], [12.335, 8.303, 1.042], [8.292, 13.682, 14.867], [10.428, 3.707, 13.163], [0.024, 1.042, 14.871], [10.509, 2.874, 4.535], [4.81, 6.755, 0.206], [11.259, 5.745, 6.744], [5.227, 12.321, 5.636], [10.135, 10.388, 0.273], [9.792, 8.766, 6.351], [6.769, 14.051, 6.157], [7.52, 11.558, 13.177], [13.898, 14.827, 12.682], [11.246, 5.506, 10.623], [10.539, 15.013, 6.168]], "Te": [[15.006, 13.675, 8.169], [11.195, 7.902, 11.227], [0.359, 5.82, 5.194], [5.488, 14.778, 11.85], [0.119, 12.296, 2.358], [1.988, 4.874, 13.393], [6.902, 2.967, 6.168], [8.747, 5.575, 7.103], [8.917, 5.669, 13.635], [3.527, 12.37, 7.481], [5.844, 2.729, 9.251], [3.009, 9.348, 10.665], [1.948, 14.684, 0.475], [8.499, 7.202, 4.873], [11.681, 1.235, 2.94], [8.854, 4.586, 10.264], [5.673, 0.606, 1.74], [14.904, 2.427, 3.207], [5.695, 6.963, 9.04], [5.18, 0.871, 5.593], [12.544, 4.654, 8.63], [3.286, 3.761, 9.532], [14.407, 10.139, 5.924], [1.494, 8.975, 14.261], [4.605, 9.548, 8.152], [14.349, 7.596, 9.605], [4.45, 5.822, 6.146], [9.949, 11.051, 5.392], [0.48, 10.127, 9.735], [4.215, 5.758, 11.712], [2.074, 1.695, 6.518], [3.905, 1.864, 12.652], [3.759, 12.029, 11.513], [12.517, 10.243, 14.497], [12.669, 14.513, 4.881], [2.432, 8.914, 3.554], [3.984, 5.061, 3.497], [0.09, 3.66, 6.825], [12.338, 11.044, 9.622], [8.208, 3.304, 3.622], [7.915, 1.081, 0.187], [1.143, 0.982, 9.127], [8.385, 7.868, 10.313], [5.706, 4.362, 0.437], [8.67, 14.412, 4.555], [3.515, 10.65, 15.044], [7.402, 14.113, 8.575], [8.698, 9.791, 8.363], [4.076, 13.025, 3.477], [0.091, 12.684, 12.225], [11.956, 4.937, 4.462], [9.788, 12.571, 1.514], [6.162, 10.02, 5.441], [1.741, 6.414, 9.188], [2.645, 2.584, 3.555], [9.325, 2.108, 11.547], [6.297, 10.977, 11.069]]}}, "structure_relaxed_by_dft": {"cubic_cell_side_angstrom": 15.266, "positions_angstrom": {"Sb": [[12.433, 12.178, 6.906], [13.469, 10.777, 3.408], [2.328, 6.655, 0.704], [1.782, 11.607, 4.888], [6.28, 3.795, 12.972], [4.873, 10.138, 2.752], [4.923, 0.155, 9.205], [3.672, 2.074, 0.438], [1.886, 7.31, 7.289], [10.389, 5.367, 0.954]], "Se": [[11.101, 2.993, 0.072], [6.377, 12.788, 14.939], [10.705, 13.984, 8.025], [10.267, 8.732, 1.785], [12.538, 4.227, 12.246], [15.224, 3.341, 0.131], [14.034, 8.367, 2.588], [8.567, 9.797, 14.034], [0.434, 1.375, 12.49], [10.654, 2.053, 6.683], [12.007, 7.904, 6.972], [12.66, 6.321, 0.11], [9.358, 13.362, 13.105], [13.515, 15.159, 14.796], [6.052, 7.762, 2.108], [5.388, 7.8, 13.599], [12.673, 14.935, 11.015]], "Si": [[13.935, 13.208, 10.137], [12.431, 8.388, 1.014], [8.42, 13.821, 15.166], [10.533, 3.75, 13.272], [0.182, 1.171, 14.782], [10.531, 2.812, 4.544], [4.93, 6.865, 0.375], [11.426, 5.708, 6.828], [5.278, 12.612, 5.997], [10.187, 10.475, 0.256], [9.988, 8.834, 6.477], [6.817, 14.381, 6.293], [7.677, 11.793, 13.328], [14.25, 14.874, 12.649], [11.473, 5.368, 10.577], [10.598, 15.109, 6.106]], "Te": [[15.148, 13.969, 8.072], [11.396, 7.785, 11.316], [0.01, 6.133, 5.579], [5.523, 14.869, 11.995], [0.38, 12.36, 2.593], [2.184, 4.994, 13.671], [6.923, 3.049, 6.265], [8.913, 5.615, 7.165], [9.036, 5.737, 13.737], [3.766, 12.762, 7.982], [5.869, 3.033, 9.621], [2.903, 9.432, 11.03], [1.947, 15.067, 0.617], [8.668, 7.302, 4.983], [11.562, 1.138, 2.893], [8.991, 4.609, 10.36], [5.653, 0.456, 1.716], [0.016, 3.212, 2.797], [5.739, 6.856, 8.186], [5.158, 0.99, 5.746], [12.776, 4.537, 8.608], [3.224, 3.77, 9.894], [14.54, 10.054, 5.911], [1.561, 9.183, 15.015], [4.816, 9.419, 8.175], [14.472, 8.617, 9.793], [3.755, 5.135, 6.993], [10.326, 11.017, 5.325], [1.191, 10.451, 9.073], [4.384, 5.906, 12.071], [1.819, 1.898, 6.573], [4.086, 1.884, 12.807], [3.78, 11.964, 11.854], [12.583, 10.356, 14.687], [12.723, 14.715, 4.758], [2.622, 9.013, 4.006], [3.996, 5.267, 3.959], [14.816, 3.35, 5.883], [12.454, 11.201, 9.601], [8.2, 3.443, 3.789], [8.058, 0.999, 0.5], [1.189, 1.05, 9.124], [8.756, 8.094, 10.548], [5.863, 4.49, 0.515], [8.634, 14.576, 4.576], [3.808, 10.655, 0.144], [7.576, 14.669, 8.664], [8.921, 9.9, 8.506], [4.085, 13.161, 3.811], [0.085, 12.643, 12.156], [12.01, 4.884, 4.479], [9.795, 12.572, 1.628], [6.275, 10.284, 5.859], [1.116, 6.496, 9.869], [2.74, 2.905, 3.418], [9.367, 2.172, 11.654], [6.431, 11.626, 11.126]]}}, "structure_as_vasp_had_left_it": {"cubic_cell_side_angstrom": 15.258, "positions_angstrom": {"Sb": [[12.439, 12.341, 6.901], [13.387, 10.839, 3.361], [2.395, 6.546, 0.515], [1.777, 11.657, 4.722], [6.401, 3.668, 12.967], [4.879, 10.05, 2.672], [4.879, 0.043, 9.131], [3.639, 2.007, 0.39], [2.218, 7.459, 6.935], [10.366, 5.298, 0.974]], "Se": [[11.129, 2.965, 0.023], [6.241, 12.812, 15.007], [10.744, 14.137, 8.101], [10.202, 8.678, 1.88], [12.573, 4.365, 12.247], [0.012, 3.258, 0.238], [14.001, 8.434, 2.557], [8.348, 9.698, 14.235], [0.315, 1.353, 12.572], [10.699, 2.211, 6.735], [12.006, 8.075, 6.877], [12.626, 6.321, 0.156], [9.241, 13.184, 13.156], [13.454, 15.124, 14.967], [6.02, 7.629, 2.069], [5.53, 7.697, 13.5], [12.525, 14.901, 11.174]], "Si": [[13.83, 13.222, 10.282], [12.346, 8.388, 1.038], [8.331, 13.762, 15.202], [10.583, 3.78, 13.231], [0.156, 1.1, 14.867], [10.559, 2.961, 4.583], [5.002, 6.784, 0.239], [11.426, 5.87, 6.827], [5.265, 12.57, 5.853], [10.032, 10.424, 0.365], [9.933, 8.949, 6.492], [6.847, 14.298, 6.257], [7.507, 11.684, 13.452], [14.124, 14.853, 12.797], [11.471, 5.563, 10.641], [10.642, 15.256, 6.178]], "Te": [[15.209, 13.93, 8.304], [11.386, 7.968, 11.339], [0.172, 6.251, 5.435], [5.454, 14.704, 11.954], [0.305, 12.401, 2.455], [2.257, 4.953, 13.455], [6.955, 3.017, 6.31], [8.916, 5.717, 7.21], [9.024, 5.719, 13.733], [3.574, 12.858, 7.682], [6.048, 2.89, 9.506], [2.915, 9.213, 11.011], [1.985, 14.944, 0.556], [8.623, 7.387, 5.011], [11.575, 1.257, 2.958], [9.008, 4.755, 10.366], [5.691, 0.534, 1.756], [15.228, 3.124, 2.885], [5.921, 7.165, 8.791], [5.187, 0.941, 5.786], [12.814, 4.776, 8.655], [3.443, 3.776, 9.775], [14.527, 10.226, 5.853], [1.606, 9.112, 14.882], [4.78, 9.585, 8.373], [14.469, 7.797, 9.651], [4.235, 5.508, 6.462], [10.218, 11.187, 5.416], [0.653, 10.196, 9.709], [4.503, 5.763, 11.9], [1.878, 1.923, 6.663], [4.146, 1.786, 12.781], [3.621, 11.885, 11.758], [12.397, 10.372, 14.708], [12.764, 14.831, 4.827], [2.516, 9.002, 3.852], [4.013, 5.167, 3.672], [14.948, 3.502, 6.007], [12.543, 11.171, 9.509], [8.233, 3.552, 3.799], [8.067, 0.984, 0.445], [1.221, 1.077, 9.219], [8.643, 8.099, 10.53], [5.888, 4.388, 0.458], [8.7, 14.707, 4.608], [3.808, 10.639, 0.048], [7.522, 14.432, 8.667], [8.926, 9.996, 8.55], [4.174, 13.087, 3.606], [15.191, 12.597, 12.326], [12.051, 5.019, 4.498], [9.623, 12.519, 1.74], [6.075, 10.153, 5.81], [1.53, 6.287, 9.493], [2.675, 2.738, 3.417], [9.478, 2.239, 11.54], [6.308, 11.409, 11.221]]}}, "notes_on_the_results": {"why_null": "Values of youngs_modulus_gpa, bulk_modulus_gpa and shear_modulus_gpa that aren't known to be sound are left out."}, "run_times": ["melt and quench on a learned NEP in LAMMPS, and an anneal on PET-MAD-S 1.6, 6 runs (100 atoms): 1,030 to 1,109 s each on 4 vCPUs (AMD EPYC).", "r²SCAN+rVV10 relaxation in our DFT code, 6 runs (100 atoms): 126 to 513 s each on 8 vCPUs (AMD EPYC, Intel Xeon).", "r²SCAN optical spectrum and HSE06 levels in our DFT code, 6 runs (100 atoms): 163 to 305 s each on 16 vCPUs (AMD EPYC, Intel Xeon)."]}